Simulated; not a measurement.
{"formula": "Pu2ZnSi3", "space_group": "Fmmm", "property": "Bader charges", "method": {"name": "r²SCAN, with Bader's analysis of the density", "program": "our DFT code", "known_error": "In our tests on over 100 crystals, our DFT code's and VASP's mean charges of an element differed by 0.01 e in the median, and by about 0.3 e at most, in perchlorates, where our DFT code's match a calculation with all the electrons."}, "notes": ["A Bader charge is not an oxidation state: in a salt it's usually smaller, and in an alloy it also counts how the atoms share the space.", "Our own script averages the atoms' charges, and gives any maximum of the density on a bond between two like atoms of a non-metal or metalloid to those atoms.", "Electrons between the atoms, as in an electride, count as an atom's unless the density has a maximum there.", "The values leave out spin–orbit coupling.", "The remaining notes are on the crystal's structure and ground state.", "A partly filled 5f shell has several states in r²SCAN, and a calculation can end in one that is up to 0.1 eV per atom above the lowest, with another gap and another ranking of the magnetic orders. In our tests, r²SCAN's volumes for metals with moments on plutonium ran from 6% too small to 10% too large.", "The ground state's moments on plutonium are the spins alone, without the orbital moments that spin–orbit coupling brings. The real moments on plutonium, and their order, may be quite different, and in many such metals they vanish.", "DFT can miss strong correlation in the 5f bands of plutonium, so the real states at the Fermi level may be quite different.", "r²SCAN can give a metal moments that are too large, or that the real one lacks, and can choose the wrong order."], "structure": {"cell": {"a": 8.244, "b": 8.117, "c": 14.048}, "sites": [["Pu", "8f", 0.25, 0.25, 0.25], ["Pu", "8g", 0.2439, 0, 0], ["Zn", "8i", 0, 0, 0.3339], ["Si", "8i", 0, 0, 0.1663], ["Si", "16m", 0, 0.2506, 0.0831]], "relaxed_in": "r²SCAN", "starting_structure": "a calculated one from the Alexandria database"}, "values": {"mean_charges_e": {"Pu": 1.28, "Zn": -0.41, "Si": -0.71}, "mean_basin_volumes_Å3": {"Pu": 21.4, "Zn": 16.4, "Si": 19.4}}, "ground_state": {"method": "r²SCAN", "program": "our DFT code", "energy_above_hull_meV_per_atom": 0, "magnetic_order": "antiferromagnetic"}, "run_times": {"this_property": ["Our DFT code, r²SCAN single point with Bader charges, with its SCF unconverged (24 atoms, 216 k-points, spin-polarised): 9.1 min on 16 vCPUs (AMD EPYC).", "Our DFT code, r²SCAN single point with Bader charges (24 atoms, 216 k-points, spin-polarised): 38 min on 32 vCPUs (Intel Xeon).", "Together these used 23 vCPU-hours."]}}